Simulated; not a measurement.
{"formula": "CaBi2", "space_group": "Cmcm", "property": "orbital make-up of the electronic states", "method": {"name": "r²SCAN+rVV10, with Löwdin's projections of the states", "program": "our DFT code", "known_error": "In our tests on 61 crystals, our DFT code and VASP agreed within 0.05 eV on a centre and 1 point on a share nine times in ten, but another choice of orbitals often changes a share by 10 to 60% of itself, and typically moves a centre by 0.1 eV, or by 0.3 for an early metal's d and 0.7 for a metal's p."}, "notes": ["Our DFT code projects the states on free atoms' orbitals, made orthogonal by Löwdin's method, and our own script averages over energy, so counts and shares are approximate.", "A shell's centre is the mean energy of the middle 80% of its filled states, over all its element's atoms, and its marks are the means around their 10% and 90% points. Its count includes its share of the bonds, so a formally empty shell has one too.", "Energies are from the Fermi level, and states are counted down to −17 eV. A shell may have gaps between its marks, so its centre is a mean and needn't be a level. Weight in a distant band can pull a mark far out, and the centre too.", "Densities of states are of both spins, and are converged to about 5%, except beside narrow peaks and in dips. Those at the Fermi level are averaged over about 0.1 eV, so beside a steep edge they take in its tail.", "The rest of the states lies in shells that aren't named, such as most elements' outer s, or in no orbital, as between the atoms. Most metals' empty p shells aren't projected on, so their neighbours' counts and shares take in part of that weight.", "The empty d shell of Ca is projected on for the shares, and not for the counts.", "The d shell of Ca is wide enough to take in part of the neighbours' states, so its weight at the Fermi level can be too high.", "These states are calculated without spin–orbit coupling, which would split Bi 6p."], "caution": "The crystal's structure or ground state is in some doubt; see the notes after the results.", "structure": {"cell": {"a": 4.733, "b": 17.195, "c": 4.504}, "sites": [["Ca", "4c", 0, 0.1003, 0.25], ["Bi", "4c", 0, 0.4359, 0.25], ["Bi", "4c", 0, 0.7418, 0.25]], "relaxed_in": "r²SCAN+rVV10", "starting_structure": "a measured one from the Crystallography Open Database"}, "values": {"filled_shells": {"Bi 6s": {"electrons_per_atom": 1.9, "centre_eV": -10.91, "lower_mark_eV": -12.4, "upper_mark_eV": -7.0}, "Bi 6p": {"electrons_per_atom": 3.7, "centre_eV": -2.55, "lower_mark_eV": -5.3, "upper_mark_eV": -0.7}}, "states_at_the_fermi_level_per_eV_per_atom": 0.29, "mean_states_per_eV_per_atom_in_ranges_from_the_fermi_level": {"−1.5 to 0 eV": 0.5, "−0.3 to 0 eV": 0.28, "0 to 0.3 eV": 0.3, "0 to 1.5 eV": 0.45}, "shares_at_the_fermi_level_percent": {"Bi 6p": 75, "Ca 3d": 16, "Bi 6s": 5, "the rest": 4}, "states_at_the_fermi_level_per_eV_per_atom_of_its_element": {"Ca 3d": 0.14, "Bi 6s": 0.023, "Bi 6p": 0.32}}, "ground_state": {"method": "r²SCAN+rVV10", "program": "our DFT code", "energy_above_hull_meV_per_atom": 0, "magnetic_order": "none"}, "notes_on_the_results": {"notes": ["Within 1.5 eV of the Fermi level the density of states, per eV and atom and averaged over about 0.1 eV, is highest (0.67) at −0.95 eV. Within 1.5 eV of the Fermi level it is lowest (0.26) at +0.40 eV.", "The remaining notes are on the crystal's structure and ground state.", "Learned potentials relaxed some other structures of this formula and put them higher, and DFT didn't calculate them, so one may still be lower."]}, "run_times": {"this_property": ["Our DFT code, r²SCAN+rVV10 single point with density of states, 2 runs (6 atoms, 8×8×8 k-mesh, 15×15×15 k-mesh for the density of states): 14 to 34 s each on 16 vCPUs (AMD EPYC).", "Of these, the runs added for the analysis of the shells used 9.1 vCPU-minutes.", "Of these, the runs added for the analysis of the Fermi level used 3.7 vCPU-minutes."]}}